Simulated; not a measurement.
{"formula": "Y4ZnTe", "space_group": "Pnma", "property": "Bader charges", "method": {"name": "r²SCAN, with Bader's analysis of the density", "program": "our DFT code", "known_error": "In our tests on over 100 crystals, our DFT code's and VASP's mean charges of an element differed by 0.01 e in the median, and by about 0.3 e at most, in perchlorates, where our DFT code's match a calculation with all the electrons."}, "notes": ["Sites are numbered by element in the order of the structure's list, and are given only where an element's atoms differ by 0.05 e or more.", "A Bader charge is not an oxidation state: in a salt it's usually smaller, and in an alloy it also counts how the atoms share the space.", "Our own script averages the atoms' charges, and gives any maximum of the density on a bond between two like atoms of a non-metal or metalloid to those atoms.", "Electrons between the atoms, as in an electride, count as an atom's unless the density has a maximum there.", "The values leave out spin–orbit coupling."], "caution": "The crystal's structure or ground state is in some doubt; see the notes after the results.", "values": {"mean_charges_e": {"Y": 1.02, "Zn": -2.24, "Te": -1.83}, "charges_of_unlike_sites_e": {"Y1": 1.0, "Y2": 0.77, "Y3": 1.25, "Y4": 1.05}, "mean_basin_volumes_Å3": {"Y": 22.5, "Zn": 34.2, "Te": 40.1}}, "structure": {"cell": {"a": 8.378, "b": 4.03, "c": 19.49}, "sites": [["Y", "4c", 0.0293, 0.25, 0.2172], ["Y", "4c", 0.0055, 0.25, 0.9305], ["Y", "4c", 0.1336, 0.25, 0.4413], ["Y", "4c", 0.1499, 0.25, 0.6513], ["Zn", "4c", 0.2598, 0.25, 0.0472], ["Te", "4c", 0.2712, 0.25, 0.8125]], "relaxed_in": "r²SCAN", "starting_structure": "a calculated one from the Alexandria database"}, "ground_state": {"method": "r²SCAN", "program": "our DFT code", "energy_above_hull_meV_per_atom": 44, "magnetic_order": "ferrimagnetic", "kind_of_order_is_decided_in_this_method": false}, "notes_on_the_results": {"notes": ["The remaining notes are on the crystal's structure and ground state.", "The magnetic order is undecided, since a rougher run with opposed spins, which are slight within the atomic spheres, ended near or below parallel spins and wasn't followed up. DFT often gives a metal weak moments that the real one lacks, so this one's may not be real."]}, "run_times": {"this_property": ["Our DFT code, r²SCAN single point with Bader charges, 2 runs (24 atoms, 140 k-points, spin-polarised): 3.9 to 4.5 min each on 16 vCPUs (Intel Xeon)."]}}